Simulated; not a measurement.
{"material": "amorphous SiO₂/largely crystalline HfO₂ with an oxide layer of 75% Sn and 25% Al", "family": "dipole layers between amorphous silica and largely crystalline hafnia", "design": {"dopant": "Sn", "codopant": "Al", "share": 25}, "added_cations_1e14_per_cm2": {"Al": 1.81, "Sn": 5.44}, "method": "Learned potentials made this structure. NEP89 quenched the two films, and PET-MAD relaxed them, and then, with every mass set to 25 u, melted the middle of the stack at 5000 K, held it at 3200 K for 4.5 ps, cooled it to 1400 K in 9 ps and then to 100 K, and relaxed it. r²SCAN at 500 eV (PAW, Γ point, dipole correction) then relaxed it for up to 12 steps, towards 0.12 eV/Å. Atoms tagged 0 stayed where the potentials put them, and those tagged 2 moved as one body. The undoped stacks' and crystalline oxides' values were calculated beforehand in the DFT code, with the same PAW files. A threshold shift is the vacuum step of a blank, which is the same stack with a layer of HfO₂, less this stack's.", "check_against_measurements": "This method missed its check: for six elements, differences between mean shifts were 0.32 V off, where 0.25 was allowed and predicting no change gives 0.44. That supports a large change's direction, and not its size. The other quantities are unchecked. Measured with Al alone, in other stacks: +40 mV for each 10¹⁴/cm² (Suarez-Segovia et al., IEEE Electron Device Letters), and +0.12 V for 0.56 nm of its oxide (Zheng et al., IEEE Transactions on Electron Devices, 2022). No measured shift was compared for Sn.", "limits": "There is no silicon channel, gate metal or fixed charge, and the layer was put at the interface by hand. The potentials have no explicit long-range electrostatics. PET-MAD's energies favour large dipoles more than r²SCAN's do, so it probably exaggerates differences between layers. The slab's free faces can set its gap. The melt's height is fixed by an assumed volume for each oxide, which the added thickness mostly repeats.", "note": "This is one small glass. Its step scatters from glass to glass by 0.6 to 1.2 V, depending on the layer, so only the mean of many is a prediction. A state's shares are as the DFT code divides it among the atoms, and another division would give other shares.", "zero_of_the_shifts": "The blank only adds HfO₂ to HfO₂, which should shift nothing, yet its vacuum step lies 0.26 ± 0.05 V from that of the stack with no layer, for an unknown cause. So the zero of these shifts is unsure by about that much, and those from the blank were mostly more negative than the measured ones.", "threshold_shift_of_all_cells_V": {"mean": 0.015, "standard_error": 0.067, "cells": 117, "mean_from_the_stack_with_no_layer": 0.282}, "left_out_of_the_mean_because": "the gap was under 0.2 eV", "r2SCAN": {"vacuum_step_hafnia_less_silica_eV": -0.84, "slab_gap_eV": 0.029, "highest_filled_state_shares": {"O": 0.65, "Si": 0.02, "Hf": 0.01, "Sn": 0.31, "Al": 0.0}, "lowest_empty_state_shares": {"O": 0.85, "Si": 0.01, "Hf": 0.03, "Sn": 0.11, "Al": 0.0}, "threshold_shift_V": -0.177, "largest_force_left_eV_per_angstrom": 0.089, "dopants": {"Al": {"effective_coordination_number": 3.97, "oxygen_bond_angstrom": 1.768, "share_of_its_oxygens_on_Si": 0.12, "share_of_its_oxygens_on_Hf": 0.62}, "Sn": {"effective_coordination_number": 4.64, "oxygen_bond_angstrom": 2.038, "share_of_its_oxygens_on_Si": 0.5, "share_of_its_oxygens_on_Hf": 0.41}}, "Si_O_Si_bridges": 40, "oxygens_on_one_Si": 16, "O_O_bonds": 0}, "structure_from_the_learned_potentials": {"cell_angstrom": [10.5, 10.5, 29.0], "elements": "O Si O O O Si Si Si Si O O Si O O O O Si O O O O O O Si O Si O O O O O Si O O O O Si O O Si O O Si O Si Si O O O Si Si Si Si O Si Si O Si O O O Si Si O O O O O O O O O O Hf O O O Hf Hf Hf O O O Hf O O O O Hf Hf Hf Hf O Hf Hf O O O O O Hf Hf O O O Hf Hf Hf O O O O O O O Hf O O O O O O O Hf O O Hf Hf Hf O O Hf O O O O Hf O O O O O O Hf O O Sn Al O Sn O Al O O O Sn O O O Sn O O Sn Sn O O O", "tags": "10011101111111000001100011010111011110101011100001010001110100000111000122221112212121111111212211222121222122221112111221121212211122112211221211111111111111111111111", "positions_angstrom": [[4.023, 1.416, 12.009], [4.524, 10.298, 5.752], [1.972, 4.996, 6.298], [3.567, 10.489, 9.878], [4.737, 6.151, 9.594], [3.558, 2.943, 11.677], [3.104, 3.962, 6.868], [0.896, 7.696, 16.054], [6.182, 8.587, 12.331], [10.106, 10.012, 11.726], [1.372, 4.109, 15.52], [0.872, 9.04, 11.703], [2.014, 0.346, 15.444], [4.848, 9.486, 12.052], [4.598, 0.019, 7.39], [3.506, 0.895, 5.089], [0.924, 6.164, 6.763], [7.426, 4.479, 6.145], [9.435, 8.549, 8.462], [1.199, 5.239, 12.871], [7.509, 9.386, 11.842], [1.912, 10.171, 6.694], [0.801, 6.593, 8.332], [9.848, 1.529, 6.096], [10.415, 8.892, 15.63], [0.102, 3.839, 16.487], [3.828, 8.836, 5.528], [9.92, 1.041, 14.319], [4.62, 3.964, 6.201], [4.458, 3.608, 10.482], [3.724, 6.6, 14.274], [10.42, 7.542, 9.28], [3.237, 8.404, 8.046], [9.27, 3.384, 13.24], [7.667, 4.841, 10.882], [9.139, 6.153, 13.163], [3.665, 10.422, 11.522], [7.57, 10.186, 7.345], [8.685, 0.06, 16.867], [2.565, 8.672, 6.572], [8.304, 1.279, 12.219], [9.697, 3.078, 6.503], [8.732, 1.882, 13.687], [6.148, 7.319, 11.324], [5.882, 7.274, 9.74], [2.15, 1.126, 5.972], [9.974, 0.565, 7.409], [9.91, 5.659, 6.379], [6.497, 2.114, 6.732], [4.689, 4.592, 9.228], [7.138, 0.727, 6.162], [8.604, 10.458, 11.36], [8.919, 4.444, 6.851], [8.658, 4.427, 8.469], [4.135, 9.626, 8.675], [8.232, 5.575, 9.593], [5.426, 8.743, 9.213], [0.19, 6.46, 13.398], [6.092, 4.233, 8.347], [2.232, 9.85, 12.001], [2.488, 2.455, 6.868], [8.942, 10.105, 8.227], [6.124, 3.7, 6.804], [1.508, 7.546, 6.089], [8.492, 1.073, 5.317], [7.201, 6.698, 8.979], [8.603, 0.186, 9.726], [9.509, 6.483, 10.087], [3.309, 4.565, 8.333], [6.03, 0.002, 5.216], [0.724, 1.404, 5.239], [3.749, 3.711, 13.119], [3.608, 2.776, 22.093], [5.358, 3.893, 22.375], [0.112, 5.303, 21.893], [5.352, 5.264, 23.843], [1.861, 9.269, 20.28], [6.995, 10.5, 19.693], [7.532, 5.589, 16.458], [7.111, 1.31, 23.484], [7.109, 0.053, 21.902], [0.404, 4.425, 18.019], [1.857, 0.014, 23.856], [7.019, 3.603, 19.397], [7.106, 8.027, 22.085], [5.876, 0.059, 17.775], [5.516, 1.503, 20.081], [5.749, 6.819, 16.505], [2.064, 8.1, 18.582], [3.921, 0.42, 19.791], [10.365, 5.485, 19.725], [1.642, 2.758, 18.674], [3.597, 5.304, 21.893], [7.08, 1.331, 16.834], [8.862, 3.892, 22.377], [8.855, 5.266, 23.844], [5.267, 4.268, 20.226], [7.408, 5.192, 18.351], [8.864, 0.014, 23.854], [5.359, 0.014, 23.857], [5.356, 9.144, 22.384], [3.508, 5.348, 19.753], [3.606, 0.052, 21.9], [4.805, 9.052, 15.914], [0.111, 2.777, 22.095], [3.602, 6.555, 23.478], [1.859, 3.894, 22.381], [0.283, 0.218, 19.855], [0.11, 0.054, 21.896], [0.105, 8.028, 22.088], [5.362, 2.457, 23.904], [1.851, 7.707, 23.908], [0.474, 9.71, 18.099], [2.402, 8.03, 16.493], [7.72, 1.729, 18.768], [3.61, 1.307, 23.484], [2.151, 1.314, 20.003], [8.864, 4.093, 20.285], [6.103, 3.144, 17.442], [1.861, 2.456, 23.911], [5.357, 7.704, 23.906], [0.427, 2.243, 16.825], [10.406, 1.983, 19.274], [7.104, 6.557, 23.473], [5.294, 9.362, 20.234], [7.101, 5.303, 21.889], [5.347, 8.349, 17.848], [8.857, 9.145, 22.38], [0.111, 1.306, 23.484], [1.73, 6.48, 19.771], [8.472, 7.246, 16.513], [9.139, 8.4, 17.95], [7.113, 2.778, 22.09], [8.852, 7.707, 23.905], [9.394, 7.121, 19.509], [1.838, 4.038, 20.276], [1.855, 9.145, 22.381], [3.604, 8.028, 22.094], [0.41, 7.174, 17.543], [4.195, 3.986, 15.585], [1.855, 5.265, 23.855], [8.86, 2.457, 23.911], [8.92, 9.815, 20.12], [0.105, 6.559, 23.478], [0.93, 8.373, 10.212], [2.012, 2.892, 11.278], [0.093, 0.342, 16.05], [4.355, 3.176, 17.155], [7.187, 8.616, 18.575], [2.734, 4.96, 14.424], [6.371, 3.277, 12.592], [5.018, 7.506, 15.002], [3.308, 4.194, 18.159], [3.546, 9.618, 18.182], [7.497, 1.997, 14.799], [7.767, 4.712, 12.854], [6.184, 8.022, 13.806], [4.016, 7.106, 18.83], [3.419, 1.729, 17.747], [5.563, 3.114, 14.35], [0.655, 7.852, 12.746], [6.747, 4.893, 14.625], [0.284, 3.883, 11.44], [3.697, 0.16, 16.348], [0.728, 6.537, 14.935], [5.114, 1.519, 15.614], [9.121, 4.275, 16.089]]}, "structure_after_r2SCAN": {"cell_angstrom": [10.5, 10.5, 29.0], "elements": "O Si O O O Si Si Si Si O O Si O O O O Si O O O O O O Si O Si O O O O O Si O O O O Si O O Si O O Si O Si Si O O O Si Si Si Si O Si Si O Si O O O Si Si O O O O O O O O O O Hf O O O Hf Hf Hf O O O Hf O O O O Hf Hf Hf Hf O Hf Hf O O O O O Hf Hf O O O Hf Hf Hf O O O O O O O Hf O O O O O O O Hf O O Hf Hf Hf O O Hf O O O O Hf O O O O O O Hf O O Sn Al O Sn O Al O O O Sn O O O Sn O O Sn Sn O O O", "tags": "10011101111111000001100011010111011110101011100001010001110100000111000122221112212121111111212211222121222122221112111221121212211122112211221211111111111111111111111", "positions_angstrom": [[3.97, 1.506, 12.008], [4.524, 10.298, 5.752], [1.972, 4.996, 6.298], [3.601, 10.537, 9.864], [4.766, 6.148, 9.646], [3.514, 3.03, 11.678], [3.104, 3.962, 6.868], [1.008, 7.984, 15.99], [6.269, 8.69, 12.317], [10.217, 10.173, 11.659], [1.402, 4.257, 15.421], [0.93, 9.136, 11.65], [2.157, 0.732, 15.46], [4.966, 9.628, 12.014], [4.598, 0.019, 7.39], [3.506, 0.895, 5.089], [0.924, 6.164, 6.763], [7.426, 4.479, 6.145], [9.435, 8.549, 8.462], [1.214, 5.416, 12.875], [7.631, 9.442, 11.854], [1.912, 10.171, 6.694], [0.801, 6.593, 8.332], [9.848, 1.529, 6.096], [10.557, 9.178, 15.509], [0.149, 4.134, 16.445], [3.828, 8.836, 5.528], [10.128, 1.317, 14.249], [4.62, 3.964, 6.201], [4.415, 3.624, 10.467], [3.775, 6.791, 14.273], [10.448, 7.571, 9.271], [3.237, 8.404, 8.046], [9.369, 3.552, 13.077], [7.777, 4.86, 10.881], [9.166, 6.296, 13.216], [3.723, 10.495, 11.499], [7.57, 10.186, 7.345], [8.8, 0.314, 16.777], [2.565, 8.672, 6.572], [8.389, 1.372, 12.202], [9.697, 3.078, 6.503], [8.869, 2.039, 13.611], [6.212, 7.389, 11.34], [5.898, 7.29, 9.759], [2.15, 1.126, 5.972], [9.974, 0.565, 7.409], [9.91, 5.659, 6.379], [6.497, 2.114, 6.732], [4.692, 4.603, 9.216], [7.138, 0.727, 6.162], [8.681, 10.543, 11.339], [8.919, 4.444, 6.851], [8.658, 4.427, 8.469], [4.135, 9.626, 8.675], [8.266, 5.603, 9.566], [5.422, 8.742, 9.22], [0.209, 6.64, 13.432], [6.092, 4.233, 8.347], [2.322, 9.865, 11.993], [2.488, 2.455, 6.868], [8.942, 10.105, 8.227], [6.124, 3.7, 6.804], [1.508, 7.546, 6.089], [8.492, 1.073, 5.317], [7.214, 6.712, 8.988], [8.615, 0.218, 9.712], [9.545, 6.504, 10.089], [3.309, 4.565, 8.333], [6.03, 0.002, 5.216], [0.724, 1.404, 5.239], [3.747, 3.86, 13.078], [3.729, 3.193, 22.012], [5.479, 4.31, 22.293], [0.232, 5.72, 21.811], [5.472, 5.681, 23.762], [1.959, 9.68, 20.186], [7.134, 10.85, 19.627], [7.59, 5.893, 16.399], [7.232, 1.727, 23.403], [7.229, 0.47, 21.821], [0.517, 4.79, 17.917], [1.978, 0.43, 23.775], [7.104, 3.882, 19.335], [7.226, 8.444, 22.004], [6.008, 0.377, 17.675], [5.664, 1.918, 19.93], [5.831, 7.107, 16.493], [2.184, 8.483, 18.529], [4.048, 0.831, 19.735], [10.501, 5.87, 19.655], [1.816, 3.171, 18.595], [3.717, 5.721, 21.812], [7.224, 1.618, 16.721], [8.982, 4.308, 22.296], [8.975, 5.683, 23.763], [5.378, 4.647, 20.127], [7.485, 5.474, 18.277], [8.984, 0.431, 23.773], [5.479, 0.431, 23.776], [5.476, 9.561, 22.303], [3.634, 5.754, 19.707], [3.726, 0.469, 21.819], [4.878, 9.328, 15.871], [0.231, 3.194, 22.014], [3.722, 6.972, 23.397], [1.979, 4.311, 22.3], [0.399, 0.604, 19.776], [0.23, 0.471, 21.815], [0.225, 8.445, 22.007], [5.483, 2.874, 23.823], [1.971, 8.124, 23.826], [0.584, 10.102, 18.0], [2.509, 8.342, 16.426], [7.88, 2.042, 18.656], [3.73, 1.724, 23.403], [2.243, 1.714, 19.901], [8.97, 4.467, 20.186], [6.217, 3.435, 17.339], [1.982, 2.873, 23.83], [5.477, 8.121, 23.825], [0.465, 2.529, 16.858], [10.492, 2.431, 19.198], [7.224, 6.974, 23.392], [5.404, 9.772, 20.135], [7.222, 5.72, 21.807], [5.465, 8.705, 17.814], [8.977, 9.562, 22.299], [0.231, 1.722, 23.403], [1.844, 6.874, 19.704], [8.587, 7.522, 16.472], [9.226, 8.75, 17.855], [7.233, 3.195, 22.009], [8.972, 8.124, 23.824], [9.494, 7.484, 19.434], [1.956, 4.435, 20.183], [1.975, 9.562, 22.3], [3.724, 8.444, 22.013], [0.526, 7.541, 17.505], [4.245, 4.175, 15.532], [1.976, 5.682, 23.774], [8.98, 2.874, 23.83], [9.056, 10.201, 20.034], [0.225, 6.976, 23.397], [0.964, 8.413, 10.189], [1.935, 2.968, 11.346], [0.232, 0.61, 16.001], [4.478, 3.579, 17.167], [7.314, 8.967, 18.524], [2.801, 5.146, 14.392], [6.43, 3.432, 12.563], [5.045, 7.753, 15.002], [3.41, 4.612, 18.08], [3.661, 10.0, 18.125], [7.698, 2.256, 14.741], [7.782, 4.888, 12.844], [6.25, 8.164, 13.807], [4.123, 7.5, 18.789], [3.576, 2.112, 17.68], [5.604, 3.315, 14.296], [0.649, 7.993, 12.723], [6.777, 5.084, 14.595], [0.315, 4.089, 11.52], [3.864, 0.501, 16.31], [0.808, 6.751, 14.947], [5.316, 1.664, 15.44], [9.181, 4.553, 16.015]]}, "run_times": ["melt and quench of 2 cells with the learned potential PET-MAD, 64 runs (167 atoms): 3,048 to 6,376 s each on 4 vCPUs (AMD EPYC, Intel Xeon).", "r²SCAN relaxation, 128 runs (167 atoms): 121 to 1,069 s each on 16 vCPUs (AMD EPYC, Intel Xeon).", "HSE06 single point, 2 runs (167 atoms): 649 to 962 s each on 16 vCPUs (Intel Xeon)."]}